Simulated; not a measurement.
{"property": "capture of carriers at a defect's level", "host": "α-Al₂O₃", "formula": "Al2O3", "space_group": "R-3c", "defect": "W on a site of Al", "symbol": "W_Al", "level": "(-2/-3)", "series": ["Capture at the levels of W_Al in α-Al₂O₃", "Capture at the (-2/-3) level of W_Al in α-Al₂O₃, alone and with a neighbouring defect", "Capture at the (-2/-3) level of defects on a site of Al in α-Al₂O₃", "Capture at the (-2/-3) level of W on a cation's site, in several hosts"], "method": "Every value is calculated by DFT, and not measured, in our plane-wave PAW DFT code. Each is under its method's name: the screened hybrid HSE06; DD-r²SCAN, which is r²SCAN with a share of 1/ε∞ = 0.322 of unscreened exact exchange; the middle-range hybrid HISS; or plain r²SCAN, whose gap is too narrow. The cell has 190 sites, on r²SCAN's lattice, with one mean-value k-point and smooth cutoffs centred on 510 eV (HSE06 and HISS) and 540 eV (DD-r²SCAN and r²SCAN). Each charge's start came from a search of many sites, shapes and spins in r²SCAN and HSE06. HSE06 relaxed those starts. To find two states that a downhill path joins, one charge's structure is then given the other charge and relaxed. Each method relaxed both states at those spins, and followed each along the line through the minima, with closed shells kept unpolarised. Lower electronic states were searched for at both minima's structures, and not at the other points. The points take a looser SCF tolerance than the default, which moved a test's energy by under 0.2 meV. Where the carrier leaves its orbital on the defect, the difference of the two curves is extended as a straight line. Levels have Kumagai and Oba's correction (Phys. Rev. B 89, 195205), and count from that method's own band edges. The ions beyond the cell are added, as a second vibration that a point charge displaces, to the relaxation energies, Huang–Rhys factors, light, barriers and cross-sections. Cross-sections follow Alkauskas, Yan and Van de Walle (Phys. Rev. B 90, 075202), on each method's anharmonic curves. All take HSE06's electron–phonon coupling with the bands within 26 meV of the edge, uncorrected for the cell's charge, and a point charge's Sommerfeld factor at HSE06's harmonic mean mass. That analysis is by our own code. There is no spin–orbit coupling, dispersion term, vibrational entropy or narrowing of the gap by vibrations.", "lab_check": {"result": "This kind missed most of the marks that were set before it was compared with measurements. Only its levels passed. The figures are HSE06's, mostly for Si, Ge and GaN, and no gate oxide or silicon nitride was checked.", "levels": "Passed in HSE06 and DD-r²SCAN, and missed in the other two. 55 of 57 were found, and missed by 0.13 eV on average (10% of the gap), and by up to 0.67. DD-r²SCAN's missed by 0.13, HISS's by 0.18 and r²SCAN's by 0.28. Differences within a host missed by 0.14 eV, which is 90% of their mean size, though those over 0.2 eV had the right sign in 93% of pairs. The only three in oxides (Ga₂O₃ and ZnO) were all about 0.4 eV too shallow (34 to 71% of their depth). HSE06's gaps of GaN and AlN are 8% too narrow, and the other hybrids' 5 to 16% too wide. Oxides' gaps may be further off.", "relaxation_energies": "Missed. 20 were too large by 0.17 eV on average (53% of the measured mean), as an offset and not a factor, and the other hybrids' were larger still. In GaN about 0.07 eV of that comes from how the measured ones are defined. Changes within a host were good to 28%, and those over 0.1 eV had the right sign in 96% of pairs. Ten phonon energies were 37% too low, largely as they leave out the ions beyond the cell.", "light": "Missed. All 16 energies were too low, by 0.45 eV on average (17%; DD-r²SCAN's missed by 12% and HISS's by 11%) and by up to 1.3 in ZnO, though changes over 0.2 eV within a host all had the right sign. Ten widths in GaN were within 11% on average, but their order was unreliable.", "cross_sections": "Missed badly. 30 of 44 got a value. The 16 that release under three times their relaxation energy were off by a median factor of 10, and by up to 10⁵. The other 14 were off by a median factor of about 6,000, and by up to 10¹⁰ or more, nearly all too low, as were all 7 at attractive centres.", "barriers": "Missed. The cross-sections' own had a value for only 11, which missed by 0.02 eV on average, or as much as their size. Of the 16 classical barriers on the curves, 8 were under 0.1 eV, and the rest were 0.12 to 2.3 eV. So a high barrier or a small cross-section here doesn't show that the real capture is slow."}, "known_error": "A random sample, of 69 levels of 25 defects, was repeated in HSE06 in a cell about twice as large, at one k-point. In gaps over 2 eV the levels moved by 0.3% of the gap on average, the relaxation energies by 1.5% of their mean and the barriers by 5% of theirs. In narrower gaps those were 1.3%, 7% and 27%, the last mostly in a few cases. Cross-sections typically moved under twofold, but at worst by over 10⁵ (in Ge). By the later, fuller set of those repeats, about one in nine distances between the minima, and one in seven Huang–Rhys factors, moved by 10% or more. Searching 26 crossings in all coordinates changed their barriers by about 20% of their mean, and lowered 5 by over 0.1 eV. In a small cell, VASP's HSE06 repeated 172 sums of the two relaxation energies to 0.3% of their mean in the wider gaps, and to 0.5% in the narrower. In one more it ended in another electronic state, and was 55% higher. A barrier that rests on an extended curve is rough. Searching 47 defects again, with three times the random moves, found a state that was over 0.1 eV lower at 5 of their 154 stable charges (3%), all in oxides.", "definitions": "Q is the mass-weighted distance along the straight line from the higher charge's minimum (x = 0) to the lower's (x = 1). A charge's relaxation energy is its energy at the other's structure above its own minimum. Its phonon energy is from the cell's curvature along Q about that minimum, and its Huang–Rhys factor counts the phonons in its relaxation. A barrier on the curves is the least classical energy at which the two states meet, with the carrier at its band's edge. Tunnelling or a crossing off the line can make a real activation energy far lower, and a repulsive centre's field adds to it. Marcus's is (released − λ)²/4λ, for the mean relaxation energy λ, where the two are within twofold. A capture is inverted if it releases more than the final charge's relaxation energy. Light's energies are vertical ones, between the level and that band's edge. They're given where they lie in the gap and both charges keep the carrier on the defect, and don't show that it glows. A width is at half height, for a Gaussian. It takes one vibration along the line for all those in the cell, and so is narrower than they would give wherever soft and stiff ones both take part. A cross-section is for direct capture by many phonons alone, into one final structure, and is the coefficient over √(3kT/m), with the density-of-states mass. It leaves out capture through excited or hydrogen-like states, other vibrations, Auger capture and light, so a real one can be far larger. The carrier is taken to be in its band, though many oxides trap holes by themselves. A host's atom between the sites, with an empty site beside it, has sometimes just swung aside by about 1 Å, with its bonds whole. A small v is a vacancy.", "notes_with_values_in_HSE06_unless_they_name_another_method": ["Some of these results are doubtful; see the notes after them."], "band_gap_eV": {"HSE06": 8.11, "DD-r²SCAN": 10.15, "HISS": 9.45, "r²SCAN": 7.15}, "level_above_valence_band_eV": {"HSE06": 7.5, "DD-r²SCAN": 8.76, "HISS": 8.32, "r²SCAN": 6.73}, "distance_between_the_minima_u½Å": {"HSE06": 4.58, "DD-r²SCAN": 4.7, "HISS": 4.77, "r²SCAN": 4.43}, "longest_move_of_an_atom_Å": {"HSE06": 0.63, "DD-r²SCAN": 0.64, "HISS": 0.64, "r²SCAN": 0.62}, "part_of_each_relaxation_energy_from_ions_beyond_the_cell_eV": 0.39, "states": [{"charge": -2, "net_spin_μB": 1, "structure_in_HSE06": "One W lies 0.38 Å from a 6-fold site of Al, with 6 O at 2.08 to 2.24 Å and 3 Al at 2.43 to 2.69 Å.", "relaxation_energy_eV": {"HSE06": 1.73, "DD-r²SCAN": 1.86, "HISS": 1.86, "r²SCAN": 1.68}, "phonon_energy_meV": {"HSE06": 36, "DD-r²SCAN": 37, "HISS": 37, "r²SCAN": 36}, "Huang_Rhys_factor": {"HSE06": 41.0, "DD-r²SCAN": 43.0, "HISS": 43.0, "r²SCAN": 39.0}}, {"charge": -3, "net_spin_μB": 0, "structure_in_HSE06": "One W lies 0.39 Å from a 6-fold site of Al, with 6 O at 2.10 to 2.26 Å and 3 Al at 2.46 to 2.57 Å. Of the host's other atoms, these have drawn together: Al–Al from 3.85 to 2.78 Å. Of the host's other atoms, these have drawn apart: O–Al from 1.97 to 2.59 Å, O–Al from 1.97 to 2.63 Å, Al–O from 1.97 to 2.62 Å and Al–O from 1.97 to 2.60 Å.", "relaxation_energy_eV": {"HSE06": 1.58, "DD-r²SCAN": 1.65, "HISS": 1.65, "r²SCAN": 1.54}, "phonon_energy_meV": {"HSE06": 37, "DD-r²SCAN": 38, "HISS": 39, "r²SCAN": 37}, "Huang_Rhys_factor": {"HSE06": 35.0, "DD-r²SCAN": 36.0, "HISS": 36.0, "r²SCAN": 35.0}}], "electron_capture": {"reaction": "W_Al(-2) + e⁻ → W_Al(-3)", "centre": "repulsive", "energy_released_eV": {"HSE06": 0.61, "DD-r²SCAN": 1.39, "HISS": 1.12, "r²SCAN": 0.42}, "barrier_on_the_curves_eV": {"DD-r²SCAN": 0.03}, "Marcus's_barrier_eV": {"HSE06": 0.16, "DD-r²SCAN": 0.02, "HISS": 0.06, "r²SCAN": 0.22}, "absorbed_light_that_frees_the_carrier_eV": {"HSE06": 2.34, "DD-r²SCAN": 3.25, "HISS": 2.99, "r²SCAN": 2.1}, "doubts_on_the_cross_section": "With the coupling at W_Al(-2) instead, HSE06 gives 9e-22 cm².", "direct_multiphonon_cross_section_at_300_K_cm²": {"HSE06": 2.9e-23, "DD-r²SCAN": 4.8e-19, "HISS": 4.4e-20, "r²SCAN": 1.3e-24}, "its_range_among_the_hybrids_in_decades": 4.2, "in_HSE06": {"coupling_eV_per_u½Å": 0.011, "coupling_taken_at": "W_Al(-3)", "Sommerfeld_factor_at_300_K": 0.00023, "coefficient_at_300_K_cm³_per_s": 5.4e-16, "cross_section_cm²": {"150 K": "under 1e-24", "450 K": 1.3e-21}, "its_activation_energy_near_300_K_eV": 0.28}}, "hole_capture": {"reaction": "W_Al(-3) + h⁺ → W_Al(-2)", "centre": "attractive", "energy_released_eV": {"HSE06": 7.5, "DD-r²SCAN": 8.76, "HISS": 8.32, "r²SCAN": 6.73}, "barrier_rests_on_an_extended_curve_in": "HSE06, DD-r²SCAN, HISS and r²SCAN", "barrier_on_the_curves_eV": {"HSE06": "over 2.5", "DD-r²SCAN": "over 2.5", "HISS": "over 2.5", "r²SCAN": "over 2.5"}, "Marcus's_barrier_eV": {"HSE06": "over 2.5", "DD-r²SCAN": "over 2.5", "HISS": "over 2.5", "r²SCAN": "over 2.5"}, "emitted_light_eV": {"HSE06": 5.77, "DD-r²SCAN": 6.9, "HISS": 6.46, "r²SCAN": 5.05}, "its_width_at_0_K_eV": {"HSE06": 0.57, "DD-r²SCAN": 0.57, "HISS": 0.57, "r²SCAN": 0.57}, "doubts_on_the_cross_section": "In HSE06 the capture releases over three times its relaxation energy, where one vibration gives far too little, and other routes usually take over. An attractive centre often captures much faster through its hydrogen-like states.", "direct_multiphonon_cross_section_at_300_K_cm²": {"HSE06": "under 1e-24", "DD-r²SCAN": "under 1e-24", "HISS": "under 1e-24", "r²SCAN": "under 1e-24"}, "in_HSE06": {"coupling_eV_per_u½Å": 0.0029, "coupling_taken_at": "W_Al(-2)", "Sommerfeld_factor_at_300_K": 46.0}}, "agreement_between_methods": {"the_level_lies": {"in the gap's upper half": "HSE06, DD-r²SCAN, HISS and r²SCAN"}, "the_lower_barrier_on_the_curves_is": {"the electron's": "HSE06, DD-r²SCAN, HISS and r²SCAN"}, "the_electron's_capture_is": {"not inverted": "HSE06, DD-r²SCAN, HISS and r²SCAN"}, "the_hole's_capture_is": {"inverted": "HSE06, DD-r²SCAN, HISS and r²SCAN"}, "range_of_λ_among_the_hybrids_as_percent_of_its_mean": 6}, "atoms_in_HSE06": {"orbital_that_takes_the_carrier": "By Löwdin's projections at x = 0.5 and one k-point, which can make like atoms differ, it has 77% on W1 (mostly d) and 5% on Al3 (mostly p), and 0% on the half of the atoms that is furthest from the defect.", "bonds_and_near_distances_that_change_most_Å_from_-2_to_-3": ["O12–Al3 1.975 → 2.588", "Al3–O11 2.014 → 2.602", "Al1–O3 2.186 → 2.033", "O10–Al3 1.959 → 2.092", "O9–Al2 2.023 → 2.143", "O8–Al4 1.949 → 2.062"], "columns": "atom | place at x = 0, in Å from the defect's middle | move to x = 1, in Å | moments at x = 0 and 1, in μB | Bader charges likewise", "nearest_atoms": ["W1 | 0.00 0.00 0.00 | 0.01 -0.11 0.07 | 0.80 0.00 | 0.71 0.04", "O1 | -1.88 0.34 -0.82 | 0.01 -0.06 -0.03 | 0.03 0.00 | -1.62 -1.62", "O2 | 0.85 1.61 -1.10 | 0.01 -0.06 0.04 | 0.03 0.00 | -1.65 -1.66", "O3 | 1.31 -1.15 -1.24 | 0.03 0.09 -0.10 | 0.02 0.00 | -1.64 -1.64", "O4 | -1.08 -1.31 1.30 | -0.22 0.14 0.03 | 0.03 0.00 | -1.68 -1.69", "O5 | 1.83 0.03 1.16 | 0.06 0.00 0.01 | 0.02 0.00 | -1.66 -1.66", "O6 | -0.78 1.74 1.19 | 0.01 -0.03 -0.01 | 0.01 0.00 | -1.66 -1.66", "Al1 | 0.08 0.22 -2.42 | 0.03 -0.04 0.05 | -0.01 0.00 | 2.49 2.52", "Al2 | -0.06 -2.25 -1.47 | 0.00 0.03 0.18 | -0.01 0.00 | 2.51 2.45", "O7 | 1.69 -2.47 1.21 | 0.21 -0.06 0.02 | 0.01 0.00 | -1.73 -1.75", "Al3 | -0.01 -2.56 2.02 | 0.11 0.30 -0.54 | 0.01 0.00 | 2.59 2.48", "O8 | -3.21 0.04 1.29 | -0.10 0.05 0.00 | 0.00 0.00 | -1.72 -1.72", "O9 | -0.70 -1.30 -3.14 | 0.00 0.01 0.02 | -0.01 0.00 | -1.75 -1.74", "O10 | 0.73 -1.31 3.34 | -0.02 0.01 -0.10 | 0.00 0.00 | -1.73 -1.73", "Al4 | -2.41 -1.21 2.54 | -0.05 -0.02 0.08 | 0.00 0.00 | 2.59 2.59", "O11 | -1.47 -2.59 3.40 | -0.09 0.02 0.06 | 0.00 0.00 | -1.73 -1.71", "O12 | 0.73 -3.83 3.35 | 0.03 -0.04 0.06 | 0.00 0.00 | -1.73 -1.72"]}, "curves_in_HSE06": {"columns": "x | Q in u½Å | the cell's energy in eV above its own minimum, of W_Al(-2) | of W_Al(-3). Brackets mark a point that the curve leaves out, as one charge's electrons are changing their state there or before it, and a dash one that wasn't obtained.", "points": ["-0.68 | -3.13 | 2.644 | 4.460", "-0.53 | -2.45 | 1.439 | 3.173", "-0.38 | -1.73 | 0.635 | 2.258", "-0.23 | -1.07 | 0.219 | 1.712", "0.00 | 0.00 | 0.000 | 1.185", "0.17 | 0.76 | 0.077 | 0.947", "0.33 | 1.53 | 0.260 | 0.732", "0.50 | 2.29 | 0.489 | 0.503", "0.67 | 3.05 | 0.733 | 0.272", "0.83 | 3.81 | 0.998 | 0.082", "1.00 | 4.58 | 1.336 | 0.000", "1.23 | 5.62 | (2.046) | 0.223", "1.36 | 6.24 | (2.706) | 0.634", "1.52 | 6.94 | – | 1.436", "1.66 | 7.62 | – | 2.640"]}, "host_crystal": {"primitive_cell_Å": ["-4.7596 0.0000 0.0000", "2.3798 -4.1219 0.0000", "-2.3798 1.3740 4.3321"], "supercell_matrix": [[-2, -3, -1], [0, 2, -1], [3, 0, -1]], "nearest_image_Å": 12.7, "means_over_directions_in_r²SCAN": {"optical_permittivity": 3.1, "static_permittivity": 10.1, "mean_longitudinal_optical_phonon_meV": 108}, "masses_of_one_band_and_valley_in_HSE06": {"electron": {"density_of_states": 0.38, "harmonic_mean": 0.38}, "hole": {"density_of_states": 2.1, "harmonic_mean": 0.9}}}, "notes_on_the_results": {"notes_with_values_in_HSE06_unless_they_name_another_method": ["W_Al(-2) is never the lowest charge (a negative U), by at least 0.43 eV: -1 and -4 are equal at 7.63 eV from the valence band's edge.", "W_Al(-3) is never the lowest charge (a negative U), by at least 0.30 eV: -1 and -4 are equal at 7.63 eV from the valence band's edge.", "In HSE06, DD-r²SCAN, HISS and r²SCAN an atom moves by over 0.6 Å, so one straight vibration describes the change only roughly."]}, "run_times": ["HSE06 relaxation and search for lower electronic states in our DFT code, 3 runs (190 atoms): 20 to 37 s each on one H100.", "HSE06 in our DFT code: both charges' relaxations, the points of both curves, and the searches for lower electronic states (190 atoms): 239 s on one H100.", "HSE06 relaxation of the perfect supercell, and band edges in the primitive cell, in our DFT code (190 atoms): 22 s on one H200.", "HSE06 electron–phonon couplings with the band edges in our DFT code (190 atoms): 108 s on one H100.", "DD-r²SCAN in our DFT code: both charges' relaxations, the points of both curves, and the searches for lower electronic states (190 atoms): 230 s on one H100.", "DD-r²SCAN relaxation of the perfect supercell, and band edges in the primitive cell, in our DFT code (190 atoms): 14 s on one H200.", "HISS in our DFT code: both charges' relaxations, the points of both curves, and the searches for lower electronic states (190 atoms): 235 s on one H100.", "HISS relaxation of the perfect supercell, and band edges in the primitive cell, in our DFT code (190 atoms): 28 s on one H200.", "r²SCAN in our DFT code: both charges' relaxations, the points of both curves, and the searches for lower electronic states (190 atoms): 798 s on 32 vCPUs (AMD EPYC 9755).", "r²SCAN relaxation of the perfect supercell, and band edges in the primitive cell, in our DFT code (190 atoms): 12 s on 32 vCPUs (AMD EPYC)."]}